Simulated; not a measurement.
{"step": "MoCl5* + Si(CH3)3* → MoCl4* + SiCl(CH3)3*", "face": "Mo(110)", "about": "Part of a network of reactions for the thermal atomic layer deposition of Mo on itself. The slab was cut from the crystal at rev-vdW-DF2's lattice (a = 3.149 Å), and is 6.7 Å thick, with its lowest 50% of atoms held. In rev-vdW-DF2's tests of this slab with Cl, CO and an adatom, a finer k-mesh than the energies' moved an energy of adsorption by up to 0.03 eV (1.5%), a wider cell (where the site was the same) by 0.02 eV (0.8%), and more held layers by 0.02 eV (0.9%), where the percentages are of those energies' mean size. ", "method": "Plane-wave PAW DFT in our DFT code. rev-vdW-DF2 made the structures and vibrations, from starts that learned potentials proposed, and r²SCAN+rVV10, optB88-vdW and RPBE are single points on those structures. optB88-vdW is close kin to rev-vdW-DF2, so their agreement shows little, and RPBE has no dispersion, so it binds large fragments too weakly. A star marks what is adsorbed. Each fragment is alone in its cell on a clean face, where a film that grows is crowded and rough. Energies are electronic, with no zero-point energy unless they say so. The slab is Mo64, with its lowest 32 atoms held, in a cell of 1.12 nm² by 25 Å, with a dipole correction. Its k-mesh is 2×2 shifted for structures and 3×3 for energies, which are extrapolated from a Gaussian smearing of 0.2 eV. Each energy had a search for lower electronic states. rev-vdW-DF2's also tested for a magnet, and the other methods have spin only where it found one. Reactants and products are each at their lowest found, and apart, from runs that aren't among those timed here. For a metal complex that any cycle doses, a whole silane, H2, O2, O3 and N2O, that is only among the forms in which it lands from the gas.", "search": "The learned potential PET-MAD began 36 scans and 80 guesses with the bonds half made, and refined the lowest.", "known_errors": ["Against 9 binding energies of H, O and small molecules on Ru, Rh and Ir, derived from measurements, the mean absolute error was 0.33 eV (29% of the mean size) in rev-vdW-DF2, 0.49 (43%) in r²SCAN+rVV10, 0.33 (29%) in optB88-vdW and 0.29 (25%) in RPBE. In rev-vdW-DF2, all of them were too strong. RPBE's error is mostly that of NH₃ and two alkanes, which it binds too weakly or not at all. In rev-vdW-DF2, 7 differences between them of over 0.2 eV (0.61 on average) were 25% off, and 100% had the right sign. So rev-vdW-DF2 missed our pass mark (0.2 eV and 25%, with differences under 50% off and 85% right in sign). Trends between faces are barely tested. No measured case had a halogen, a precursor or a large ligand, or was on Mo or a compound.", "In all 26 whole reactions that were checked against tabulated enthalpies (of metal halides, carbonyls and RuO₄), all four methods put the way from the gaseous precursor to the film too far uphill, by a mean 1.6 to 1.9 eV a molecule (47% to 57% of the mean size). Their spread doesn't show this error, and how it's shared among the steps is unknown.", "A random 162 steps were searched again on PET-MAD alone, about three times as hard and from another seed. In rev-vdW-DF2 its top was over 0.1 eV lower (about 14% of a typical barrier) in 24, and that much higher in 11. Only 10 of the lower ones were converged saddles that lead to the products, and those were at most 0.5 eV lower.", "As a test of the program alone, VASP made r²SCAN+rVV10 single points on the same structures for 1099 steps of smaller fragments without spin. Its barriers differed from our DFT code's by a mean 0.004 eV (0.6% of their mean size), and by at most 0.03."], "outcome": "Its barrier is unknown, which doesn't show that the step is slow. The search with the potential found no path from these reactants to these products.", "reaction_energy_eV": {"rev-vdW-DF2": 0.28, "r²SCAN+rVV10": 0.48, "optB88-vdW": 0.04, "RPBE": -0.31, "range": "0.79 eV, 285% of their mean size (0.44 eV without RPBE)", "signs": "differ, but only by RPBE's"}, "notes": ["SiCl(CH3)3* is taken as it lands from the gas, with no full bond from its Si to the slab. A form with one may be much lower, and may be the one in which it lands on another face."], "run_times": ["a search for a fragment's poses with the learned potential PET-MAD (106 atoms): 796 s on 16 vCPUs (AMD EPYC).", "a search for a step's saddles with the learned potential PET-MAD (119 atoms): 1,697 s on 16 vCPUs (Intel Xeon)."]}